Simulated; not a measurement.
{"formula": "Nb4MoRh5", "space_group": "Pmmm", "property": "orbital make-up of the electronic states", "method": {"name": "r²SCAN, with Löwdin's projections of the states", "program": "our DFT code", "known_error": "In our tests on 61 crystals, our DFT code and VASP agreed within 0.05 eV on a centre and 1 point on a share nine times in ten, but another choice of orbitals often changes a share by 10 to 60% of itself, and typically moves a centre by 0.1 eV, or by 0.3 for an early metal's d and 0.7 for a metal's p."}, "notes": ["Our DFT code projects the states on free atoms' orbitals, made orthogonal by Löwdin's method, and our own script averages over energy, so counts and shares are approximate.", "A shell's centre is the mean energy of the middle 80% of its filled states, over all its element's atoms, and its marks are the means around their 10% and 90% points. Its count includes its share of the bonds, so a formally empty shell has one too.", "Energies are from the Fermi level, and states are counted down to −12 eV, or −17 for Nb 4d and Mo 4d. A shell may have gaps between its marks, so its centre is a mean and needn't be a level. Weight in a distant band can pull a mark far out, and the centre too.", "Densities of states are of both spins, and are converged to about 5%, except beside narrow peaks and in dips. Those at the Fermi level are averaged over about 0.1 eV, so beside a steep edge they take in its tail.", "The rest of the states lies in shells that aren't named, such as most elements' outer s, or in no orbital, as between the atoms. Most metals' empty p shells aren't projected on, so their neighbours' counts and shares take in part of that weight."], "values": {"filled_shells": {"Nb 4d": {"electrons_per_atom": 4.1, "centre_eV": -2.51, "lower_mark_eV": -4.8, "upper_mark_eV": -0.4}, "Mo 4d": {"electrons_per_atom": 5.1, "centre_eV": -2.6, "lower_mark_eV": -5.0, "upper_mark_eV": -0.6}, "Rh 4d": {"electrons_per_atom": 8.2, "centre_eV": -3.01, "lower_mark_eV": -4.8, "upper_mark_eV": -1.1}}, "states_at_the_fermi_level_per_eV_per_atom": 0.81, "mean_states_per_eV_per_atom_in_ranges_from_the_fermi_level": {"−1.5 to 0 eV": 1.07, "−0.3 to 0 eV": 0.82, "0 to 0.3 eV": 0.77, "0 to 1.5 eV": 0.75}, "shares_at_the_fermi_level_percent": {"Nb 4d": 50, "Rh 4d": 27, "Mo 4d": 11, "the rest": 12}, "states_at_the_fermi_level_per_eV_per_atom_of_its_element": {"Nb 4d": 1.01, "Mo 4d": 0.88, "Rh 4d": 0.44}}, "structure": {"cell": {"a": 2.817, "b": 3.861, "c": 14.16}, "sites": [["Nb", "2q", 0, 0, 0.1937], ["Nb", "2q", 0, 0, 0.3983], ["Mo", "1a", 0, 0, 0], ["Rh", "1h", 0.5, 0.5, 0.5], ["Rh", "2t", 0.5, 0.5, 0.0961], ["Rh", "2t", 0.5, 0.5, 0.2979]], "relaxed_in": "r²SCAN", "starting_structure": "a calculated one from the Alexandria database"}, "ground_state": {"method": "r²SCAN", "program": "our DFT code", "energy_above_hull_meV_per_atom": 44, "magnetic_order": "none"}, "notes_on_the_results": {"notes": ["Within 1.5 eV of the Fermi level the density of states, per eV and atom and averaged over about 0.1 eV, is highest (1.36) at −0.95 eV. Within 1.5 eV of the Fermi level it is lowest (0.50) at +0.55 eV."]}, "run_times": {"this_property": ["Our DFT code, r²SCAN single point with density of states (10 atoms, 351 k-points, 1,955-point k-mesh for the density of states): 31 s on 16 vCPUs (AMD EPYC)."]}}